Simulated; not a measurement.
{"formula": "BaCa", "space_group": "Pmma", "property": "Bader charges", "method": {"name": "r²SCAN, with Bader's analysis of the density", "program": "our DFT code", "known_error": "In our tests on over 100 crystals, our DFT code's and VASP's mean charges of an element differed by 0.01 e in the median, and by about 0.3 e at most, in perchlorates, where our DFT code's match a calculation with all the electrons."}, "notes": ["A Bader charge is not an oxidation state: in a salt it's usually smaller, and in an alloy it also counts how the atoms share the space.", "Our own script averages the atoms' charges, and gives any maximum of the density on a bond between two like atoms of a non-metal or metalloid to those atoms."], "caution": "Some of these results are doubtful; see the notes after them.", "values": {"mean_charges_e": null}, "structure": {"cell": {"a": 6.856, "b": 4.315, "c": 7.366}, "sites": [["Ba", "2e", 0.25, 0, 0.1778], ["Ca", "2f", 0.25, 0.5, 0.6619]], "relaxed_in": "r²SCAN", "starting_structure": "a calculated one from the Alexandria database"}, "ground_state": {"method": "r²SCAN", "program": "our DFT code", "energy_above_hull_meV_per_atom": 0, "magnetic_order": "ferromagnetic"}, "notes_on_the_results": {"notes": ["A run for this analysis departs from the ground state's: the energy differs by over 25 meV per atom. So one of the two isn't converged, or they are in different states. For that reason its figures, which follow, don't count as the crystal's values.", "Bader charges, in e, as each element's mean: Ba +0.59 and Ca −0.59.", "The atoms' regions have mean volumes, in Å³, of: Ba 46.7 and Ca 62.3.", "The remaining notes are on the crystal's structure and ground state.", "DFT often gives a metal weak moments that the real one lacks, so this one's may not be real."]}, "run_times": {"this_property": ["Our DFT code, r²SCAN single point with Bader charges, 2 runs (4 atoms, 924 k-points, spin-polarised): 71 to 96 s each on 16 vCPUs (AMD EPYC)."]}}